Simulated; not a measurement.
{"formula": "VNi6Pd", "space_group": "P4/mmm", "property": "electric field gradients and quadrupole couplings", "method": {"name": "r²SCAN", "program": "our DFT code", "known_error": "In our tests on 74 crystals, none a known magnet or with a U, 83 quadrupole couplings lay typically 10% from the measured ones, but small ones can be far off, and in four salts with nearly degenerate d orbitals Fe's Mössbauer splittings were mostly 1.6 to 3 times too large."}, "notes": ["The gradients are for atoms at rest. Vzz is the tensor's principal value of largest size. A coupling is the size of eQVzz/h, for the isotope's tabulated quadrupole moment Q (Stone, IAEA, INDC(NDS)-0833, 2021). A site's number counts its element's sites in the structure's order.", "The gradient at Pd is what is left of large parts that cancel. In our repeats of gradients over 0.3 × 10²¹ V/m² that passed our other checks, our DFT code's and VASP's sizes differed by over a quarter at 3 of 36 sites of Pd and 12 of 55 of Pt.", "The gradients are those of the magnetic state, whose order, uneven filling of the orbitals or slight distortion can give a site a gradient or an asymmetry that the structure's symmetry forbids. Where it makes a site's atoms differ, the largest is given. An NQR line leaves out the hyperfine field of that order, which would split it."], "caution": "Some of these results are doubtful; see the notes after them.", "values": {"sites": {"V": {"Vzz_1e21_V_per_m2": -1.74, "asymmetry": 0.0, "Vzz_axis": "along c", "isotope": "51V", "quadrupole_coupling_size_MHz": 2.18, "highest_NQR_line_MHz": 0.468}, "Ni1": {"Vzz_1e21_V_per_m2": 2.96, "asymmetry": 0.66, "isotope": "61Ni", "quadrupole_coupling_size_MHz": 11.6, "highest_NQR_line_MHz": 6.2}, "Ni2": {"Vzz_1e21_V_per_m2": 0.64, "asymmetry": 0.01, "isotope": "61Ni", "quadrupole_coupling_size_MHz": 2.49, "highest_NQR_line_MHz": 1.25}, "Pd": {"Vzz_1e21_V_per_m2": 0.31, "asymmetry": 0.0, "isotope": "105Pd", "quadrupole_coupling_size_MHz": 4.89, "highest_NQR_line_MHz": 1.47}}}, "structure": {"cell": {"a": 5.084, "c": 3.485}, "sites": [["V", "1a", 0, 0, 0], ["Ni", "2f", 0, 0.5, 0], ["Ni", "4k", 0.241, 0.241, 0.5], ["Pd", "1c", 0.5, 0.5, 0]], "relaxed_in": "r²SCAN", "starting_structure": "a calculated one from the Alexandria database"}, "ground_state": {"method": "r²SCAN", "program": "our DFT code", "energy_above_hull_meV_per_atom": 60, "magnetic_order": "ferrimagnetic", "kind_of_order_is_decided_in_this_method": false}, "notes_on_the_results": {"notes": ["By Löwdin's projections, V's d orbitals hold 3.93 electrons, and dxy + dx²−y² − (dxz + dyz)/2 − dz² is −0.01, with z along the axis of Vzz. These counts move charge from anions to cations, so they compare only between sites with like neighbours, and to about 0.03 electron. A positive imbalance makes Vzz more positive, but uneven p orbitals, which aren't counted, often outweigh it.", "The gradient at Ni1 and Ni2 is less sure than the known error says. In our repeats of gradients over 0.3 × 10²¹ V/m² that passed our other checks, our DFT code's and VASP's sizes differed by over a quarter at 17 of 48 sites of Ni and 12 of 44 of Ir, against 4% of all others.", "At Ni1, Ni2 and Pd, a coarser mesh of k-points may change the gradient by up to a quarter, or by 0.04 × 10²¹ V/m² where it is small.", "The remaining notes are on the crystal's structure and ground state.", "The magnetic order is undecided, since the lowest states are too close to rank with confidence. DFT often gives a metal weak moments that the real one lacks, so this one's may not be real."]}, "run_times": {"this_property": ["Our DFT code, r²SCAN single point with electric field gradients, 2 runs (8 atoms, spin-polarised): 59 s (2,106 k-points) and 1.7 min (4,096 k-points) on 16 vCPUs (AMD EPYC).", "Our DFT code, r²SCAN single point (8 atoms, 1,008 k-points, spin-polarised): 1.7 min on 4 vCPUs (AMD EPYC).", "Together these used 50 vCPU-minutes."]}}